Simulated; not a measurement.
{"material": "amorphous Sc₀.₆Si₀.₄O₁.₇ on GaN", "family": "amorphous insulators on GaN and silicon carbide", "design": {"channel": "GaN", "host": "Sc", "guest": "Si", "share": 0.4, "nitrogen": 0}, "what": "one cell of amorphous Sc₀.₆Si₀.₄O₁.₇", "formula": "Sc24O68Si16", "method": "Quenched from the melt with the learned potential PET-MAD, which also gave the vibrations, and relaxed with its cell in r²SCAN (our DFT code). The gap with vibrations is from one snapshot, so its difference from the gap at rest is noisy. A gap is at Γ. It passes over one filled level for every 20 anions, and up to as many empty ones that are spread over fewer than ten atoms. The optical permittivity is from r²SCAN in VASP.", "check_against_measurements": {"summary": "Barriers for holes were compared with 18 photoemission values from three groups, mostly of simple oxides on GaN. A change of insulator within one group's values was 0.63 eV off, against 1.03 eV for predicting no change, but among the metal oxides alone it was hardly better than predicting no change. Barriers for electrons failed the same check (1.6 eV off, no better than no change), and oxynitrides, the interface's own dipole and the other properties are unchecked.", "properties": {"barrier for holes": {"bar": "missed, with an error in a change of 0.63 eV, where 0.5 was allowed and predicting no change gives 1.03", "least_change_taken_as_resolved": "0.65 eV"}}, "failed": {"barrier for electrons": "an error in a change of 1.63 eV, against a bar of 0.50 and 1.60 for predicting no change"}}, "known_limit": "Against 12 measured cases on GaN and SiC, ten of this method's conduction edges were within about 0.8 eV, as often high as low. MgO's was about 3 eV too low, and that of an oxide of Al and Ti 1.5 eV too high. So a change in the barrier for electrons between insulators was no better than predicting none.", "caveats": ["By our own rule, a cell is partly crystallised if its cations' strongest Bragg peak is over half a perfect crystal's. Glassy ones have 0.15 to 0.4 of it, and some lie between.", "The hybrid's gaps of these glasses can miss those of real films by about 2 eV either way. Silica's is 9.9 eV against a measured 8.9 (Afanas'ev and Stesmans, 2000), and MgO's barriers on GaN are 2.3 eV for holes and 0.1 for electrons, against a measured 1.2 and 2.8 (Supardan and colleagues, 2019)."], "quench_ps": 14.1, "partly_crystallised": false, "density_g_cm3": 3.14, "optical_permittivity_zz": 3.281, "gap_ev": {"r2scan": 4.705, "hse06": 6.052, "dielectric_dependent_pbe0": 7.325, "dielectric_dependent_pbe0_with_vibrations": 7.374}, "cations": {"Sc": {"anions_around": 6.042, "median_bond_angstrom": 2.121}, "Si": {"anions_around": 4.0, "median_bond_angstrom": 1.633}}, "largest_force_left_ev_angstrom": 0.044, "structure_from_learned_potential": {"lattice_angstrom": [[11.187, 0.0, 0.0], [0.0, 11.187, 0.0], [0.0, 0.0, 11.187]], "sites_fractional": [["Sc", 0.8229, 0.5755, 0.8271], ["O", 0.7543, 0.6785, 0.6812], ["O", 0.1894, 0.1943, 0.0685], ["Sc", 0.7986, 0.2346, 0.9431], ["Si", 0.8453, 0.9225, 0.1964], ["O", 0.8863, 0.6424, 0.3173], ["O", 0.6034, 0.8727, 0.8671], ["Si", 0.6534, 0.4444, 0.2115], ["O", 0.4935, 0.834, 0.2979], ["O", 0.689, 0.9115, 0.4352], ["O", 0.1763, 0.6983, 0.9801], ["O", 0.1355, 0.485, 0.9767], ["O", 0.6472, 0.3347, 0.3063], ["O", 0.8725, 0.2339, 0.7504], ["Si", 0.5722, 0.9395, 0.3615], ["Sc", 0.3058, 0.8694, 0.3773], ["Si", 0.4165, 0.4333, 0.1316], ["O", 0.9909, 0.331, 0.1373], ["Sc", 0.1354, 0.1757, 0.5157], ["Sc", 0.1604, 0.4474, 0.6456], ["O", 0.5554, 0.3828, 0.1136], ["Sc", 0.5969, 0.1898, 0.1592], ["Sc", 0.3154, 0.5502, 0.9115], ["Si", 0.4671, 0.1204, 0.5073], ["O", 0.8131, 0.0447, 0.269], ["O", 0.9815, 0.655, 0.8684], ["O", 0.4319, 0.4102, 0.8271], ["Si", 0.1905, 0.611, 0.3663], ["O", 0.4986, 0.7932, 0.0654], ["O", 0.896, 0.3935, 0.9089], ["O", 0.5733, 0.0554, 0.0158], ["O", 0.4453, 0.2488, 0.4411], ["Sc", 0.9564, 0.0632, 0.7639], ["Sc", 0.6211, 0.3359, 0.4869], ["O", 0.3115, 0.8154, 0.5458], ["Si", 0.0601, 0.6097, 0.9854], ["O", 0.9537, 0.1522, 0.4348], ["O", 0.4049, 0.1562, 0.1313], ["O", 0.2263, 0.5265, 0.4822], ["Si", 0.9113, 0.2897, 0.4786], ["Sc", 0.457, 0.6781, 0.2112], ["O", 0.6082, 0.1326, 0.5317], ["Sc", 0.2432, 0.9597, 0.6245], ["Sc", 0.4589, 0.9595, 0.1345], ["Si", 0.6355, 0.5986, 0.6365], ["Si", 0.6143, 0.0196, 0.8813], ["O", 0.3387, 0.1746, 0.8886], ["Sc", 0.7013, 0.1585, 0.6848], ["O", 0.1299, 0.5217, 0.2735], ["O", 0.037, 0.0818, 0.1801], ["Si", 0.9564, 0.7503, 0.38], ["Sc", 0.3599, 0.715, 0.6912], ["Sc", 0.207, 0.1044, 0.2409], ["O", 0.0978, 0.7205, 0.4032], ["Sc", 0.8334, 0.8389, 0.6629], ["O", 0.9582, 0.8834, 0.7742], ["O", 0.3368, 0.3598, 0.0366], ["O", 0.2985, 0.9539, 0.2118], ["O", 0.2541, 0.5732, 0.7413], ["O", 0.3886, 0.4356, 0.2709], ["O", 0.6078, 0.5823, 0.2337], ["O", 0.1989, 0.2427, 0.3558], ["O", 0.2484, 0.8496, 0.7642], ["O", 0.4547, 0.9932, 0.4365], ["O", 0.7834, 0.2809, 0.5431], ["O", 0.5205, 0.6805, 0.6273], ["O", 0.7635, 0.2145, 0.1135], ["O", 0.1163, 0.9617, 0.9717], ["O", 0.7822, 0.4727, 0.156], ["O", 0.9067, 0.4795, 0.6992], ["Si", 0.9434, 0.361, 0.7704], ["O", 0.5605, 0.3094, 0.6721], ["O", 0.577, 0.0391, 0.2542], ["Si", 0.5599, 0.7488, 0.9376], ["Si", 0.0167, 0.0343, 0.0418], ["O", 0.5487, 0.0904, 0.7732], ["O", 0.4496, 0.6837, 0.8646], ["O", 0.1989, 0.0128, 0.4362], ["O", 0.959, 0.6142, 0.0903], ["O", 0.9451, 0.8723, 0.2966], ["O", 0.7428, 0.825, 0.1816], ["O", 0.4028, 0.5666, 0.078], ["O", 0.7525, 0.0684, 0.857], ["O", 0.6425, 0.5054, 0.5279], ["O", 0.0287, 0.331, 0.5524], ["O", 0.8242, 0.0194, 0.6271], ["Sc", 0.9628, 0.4842, 0.2319], ["Sc", 0.0749, 0.3165, 0.9874], ["O", 0.9103, 0.8153, 0.5048], ["O", 0.3681, 0.0996, 0.6131], ["O", 0.2662, 0.3139, 0.6023], ["O", 0.684, 0.6697, 0.9656], ["Sc", 0.3064, 0.366, 0.4126], ["O", 0.0863, 0.341, 0.7877], ["Sc", 0.109, 0.8222, 0.8658], ["Sc", 0.3906, 0.235, 0.7358], ["Si", 0.3246, 0.2133, 0.0242], ["Sc", 0.9041, 0.2082, 0.2336], ["O", 0.9734, 0.1443, 0.9513], ["O", 0.6522, 0.3117, 0.8818], ["O", 0.1021, 0.0737, 0.6638], ["O", 0.9013, 0.9457, 0.0648], ["Sc", 0.7739, 0.6582, 0.1366], ["O", 0.3046, 0.6875, 0.3144], ["O", 0.8993, 0.3556, 0.3509], ["Si", 0.5715, 0.3918, 0.7946], ["Sc", 0.8517, 0.9902, 0.4419], ["O", 0.6434, 0.5145, 0.764]]}, "structure_after_r2scan": {"lattice_angstrom": [[10.902, -0.01, 0.051], [-0.01, 11.231, -0.144], [0.051, -0.144, 11.303]], "sites_fractional": [["Sc", 0.8282, 0.5728, 0.8308], ["O", 0.7661, 0.6683, 0.6846], ["O", 0.1918, 0.1808, 0.0487], ["Sc", 0.7995, 0.2364, 0.9419], ["Si", 0.8433, 0.9238, 0.1967], ["O", 0.8771, 0.6424, 0.3199], ["O", 0.6323, 0.8563, 0.8723], ["Si", 0.6512, 0.4405, 0.211], ["O", 0.4871, 0.8366, 0.2971], ["O", 0.6804, 0.9158, 0.4338], ["O", 0.1809, 0.7067, 0.9843], ["O", 0.1378, 0.4927, 0.9799], ["O", 0.6428, 0.3322, 0.3031], ["O", 0.8814, 0.2337, 0.751], ["Si", 0.5631, 0.9451, 0.3602], ["Sc", 0.2942, 0.8732, 0.3804], ["Si", 0.4108, 0.4311, 0.1287], ["O", 0.9993, 0.3306, 0.1422], ["Sc", 0.132, 0.1704, 0.5159], ["Sc", 0.1425, 0.4658, 0.6429], ["O", 0.5539, 0.3798, 0.1102], ["Sc", 0.5966, 0.1872, 0.1607], ["Sc", 0.3156, 0.5652, 0.9102], ["Si", 0.4615, 0.1309, 0.5078], ["O", 0.8112, 0.0465, 0.2707], ["O", 0.9788, 0.6609, 0.8838], ["O", 0.4262, 0.4203, 0.8311], ["Si", 0.1888, 0.6139, 0.3734], ["O", 0.5063, 0.7862, 0.0661], ["O", 0.8996, 0.3952, 0.9082], ["O", 0.5753, 0.0437, 0.0097], ["O", 0.439, 0.2556, 0.4399], ["Sc", 0.9588, 0.0602, 0.7702], ["Sc", 0.6171, 0.3345, 0.4857], ["O", 0.3196, 0.8188, 0.545], ["Si", 0.0631, 0.617, 0.9956], ["O", 0.9495, 0.1526, 0.4371], ["O", 0.4046, 0.1527, 0.1223], ["O", 0.2276, 0.541, 0.491], ["Si", 0.9076, 0.2907, 0.4801], ["Sc", 0.4556, 0.6775, 0.2122], ["O", 0.6075, 0.139, 0.5274], ["Sc", 0.2491, 0.9649, 0.631], ["Sc", 0.4601, 0.9529, 0.1298], ["Si", 0.643, 0.5921, 0.6381], ["Si", 0.6301, 0.0041, 0.8798], ["O", 0.357, 0.1775, 0.8759], ["Sc", 0.6968, 0.1548, 0.6869], ["O", 0.1315, 0.5107, 0.291], ["O", 0.0411, 0.0838, 0.1763], ["Si", 0.9478, 0.753, 0.3801], ["Sc", 0.3601, 0.7163, 0.6843], ["Sc", 0.2183, 0.1146, 0.2204], ["O", 0.0917, 0.7228, 0.4049], ["Sc", 0.8221, 0.8409, 0.664], ["O", 0.9593, 0.8777, 0.7635], ["O", 0.3288, 0.3531, 0.0374], ["O", 0.2964, 0.9564, 0.2135], ["O", 0.2451, 0.5832, 0.7433], ["O", 0.3829, 0.4325, 0.2669], ["O", 0.6062, 0.5787, 0.2353], ["O", 0.1975, 0.2328, 0.3544], ["O", 0.2525, 0.849, 0.7629], ["O", 0.4442, 0.0042, 0.4344], ["O", 0.7802, 0.286, 0.5507], ["O", 0.5289, 0.6781, 0.6313], ["O", 0.7649, 0.2139, 0.1114], ["O", 0.1079, 0.9641, 0.9572], ["O", 0.7841, 0.4681, 0.1568], ["O", 0.9439, 0.481, 0.7079], ["Si", 0.9587, 0.3563, 0.7755], ["O", 0.5375, 0.3086, 0.6688], ["O", 0.5722, 0.0387, 0.2516], ["Si", 0.5713, 0.7402, 0.9396], ["Si", 0.015, 0.0389, 0.0386], ["O", 0.569, 0.0501, 0.7602], ["O", 0.4558, 0.6839, 0.8647], ["O", 0.1894, 0.0034, 0.4568], ["O", 0.9656, 0.6174, 0.1045], ["O", 0.9428, 0.8713, 0.2956], ["O", 0.7408, 0.8236, 0.18], ["O", 0.3997, 0.5638, 0.0786], ["O", 0.7672, 0.0661, 0.8635], ["O", 0.6489, 0.503, 0.5257], ["O", 0.0283, 0.3331, 0.5495], ["O", 0.823, 0.0203, 0.6285], ["Sc", 0.9614, 0.4812, 0.2379], ["Sc", 0.0849, 0.3209, 0.9914], ["O", 0.8976, 0.8177, 0.5028], ["O", 0.3637, 0.1169, 0.6161], ["O", 0.2547, 0.3302, 0.5913], ["O", 0.6919, 0.6542, 0.9674], ["Sc", 0.2925, 0.3708, 0.4087], ["O", 0.1051, 0.3342, 0.794], ["Sc", 0.1076, 0.8174, 0.8602], ["Sc", 0.3526, 0.2668, 0.7272], ["Si", 0.3314, 0.2081, 0.0103], ["Sc", 0.9057, 0.2071, 0.2342], ["O", 0.9739, 0.1512, 0.9551], ["O", 0.6484, 0.2986, 0.8654], ["O", 0.1074, 0.0826, 0.6722], ["O", 0.8981, 0.95, 0.066], ["Sc", 0.7756, 0.655, 0.1438], ["O", 0.3004, 0.689, 0.314], ["O", 0.8949, 0.3534, 0.3532], ["Si", 0.5652, 0.387, 0.7905], ["Sc", 0.8456, 0.9924, 0.4447], ["O", 0.6485, 0.504, 0.7594]]}, "run_times": ["r²SCAN and HSE06 on the channel's crystal in our DFT code (4 atoms): 11 s on 16 vCPUs (Intel Xeon).", "melt, quench and vibrations of the glass with PET-MAD, 6 runs (108 atoms): 976 to 2,361 s each on 4 vCPUs (AMD EPYC, Intel Xeon).", "r²SCAN relaxation of the glass in our DFT code, 6 runs (108 atoms): 105 to 557 s each on 16 vCPUs (AMD EPYC, Intel Xeon).", "levels of the glass in our DFT code, once with HSE06 and twice with dielectric-dependent PBE0, 6 runs (108 atoms): 223 to 431 s each on 16 vCPUs (AMD EPYC).", "melt and quench of the insulator on the channel with PET-MAD, 10 runs (293 atoms): 768 to 1,494 s each on 16 vCPUs (AMD EPYC, Intel Xeon).", "r²SCAN relaxation of the stack in our DFT code, 10 runs (383 atoms): 377 to 1,167 s each on 16 vCPUs (AMD EPYC, Intel Xeon)."]}